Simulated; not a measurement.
{"material": "amorphous Ta₆₁Al₂₂Si₁₇ oxide", "family": "optical oxide films and glasses", "design": {"base": "Ta", "second": "Al", "second_percent": 22, "third": "Si", "third_percent": 17, "fourth": null, "fourth_percent": 0}, "nominal_atomic_percent": {"Al": 6.89, "O": 68.7, "Si": 5.32, "Ta": 19.09}, "method": "One cell of this glass, which learned potentials quenched from the melt and DFT then relaxed. One cell's values scatter about the glass's. Springs kept the hot anions from pairing. So fast a quench leaves more disorder than a real glass has, and the composition may really crystallise or unmix. VASP then calculated the cells in r²SCAN+rVV10 at one k-point, without spin. A cell counts as relaxed if no force is over 0.15 eV/Å. A learned potential proposes how the ions follow a strain or a field, and directions in which it slides are pinned. That can leave one cell's modulus a fifth too high. The moduli are Voigt's averages, an upper bound. Neighbours are counted within 1.32 times the cation's usual distance to its three nearest anions, and their means are over the cations. The mean bond length averages each kind of bond's median. The formation energy is from the elements' crystals and molecules, whose runs had their own cutoff and k-meshes, with no correction. The electrons' responses are plain r²SCAN's. The spectrum is of independent electrons on a finer mesh, with the empty bands raised by HSE06's shift. Tauc's line is fitted where α is 30,000 to 200,000 per cm, and no gap is given where it ends well below the cells' lowest transitions. The index is at 633 nm, from ε∞ in a finite field, with that spectrum's dispersion.", "check_against_measurements": {"summary": "Against measurements on dense films and bulk glasses of oxides and oxynitrides, this method's mean error, and its root-mean-square error in a change, were: density 1% low and 5% (45 cases); Young's modulus 18% low and 21% (29 cases); index 1% high and 3% (34 cases); dielectric constant κ 3% low and 37% (76 cases); Tauc gap 13% low and 23% (31 cases, and 1 with no value). Over amorphous materials of all sorts, they were 1% high and 2% for 50 bond lengths, and 1% high and 13% for 53 coordination numbers. No formation energy or thermal conductivity was compared.", "properties": {"density": {"bar": "met", "least_change_taken_as_resolved": "12%"}, "Young's modulus": {"bar": "missed, with an error in a change of 21% (23% among films), against a bar of 11% and 64% for predicting no change", "least_change_taken_as_resolved": "26%"}, "refractive index": {"bar": "missed, with an error in a change of 4.1% among films, against a bar of 3.5% and 19% for predicting no change", "least_change_taken_as_resolved": "7%"}, "dielectric constant κ": {"bar": "missed, with an error in a change of 37% (45% among films), against a bar of 15% and 90% for predicting no change", "least_change_taken_as_resolved": "57%"}, "Tauc gap": {"bar": "missed, with an error in a change of 23%, against a bar of 9% and 39% for predicting no change", "least_change_taken_as_resolved": "26%"}, "mean bond length": {"bar": "missed, with an error in a change of 2.7% among films, against a bar of 2% and 22% for predicting no change", "least_change_taken_as_resolved": "4%"}, "mean coordination number": {"bar": "missed, with an error in a change of 13% (15% among films), against a bar of 10% and 69% for predicting no change", "least_change_taken_as_resolved": "17%"}}}, "atoms_in_the_cell": {"Al": 7, "O": 68, "Si": 5, "Ta": 19}, "density_g_per_cm3": 5.796, "youngs_modulus_gpa": 85.635, "mean_coordination": 4.935, "mean_bond_length_angstrom": 1.88, "formation_energy_ev_per_atom": -3.021, "bulk_modulus_gpa": 62.31, "shear_modulus_gpa": 33.69, "failures": [], "structure_from_the_learned_potential": {"cubic_cell_side_angstrom": 11.207, "positions_angstrom": {"Al": [[4.232, 5.518, 0.262], [5.861, 2.065, 1.877], [7.463, 4.649, 8.492], [9.125, 8.495, 5.397], [8.077, 9.908, 8.865], [9.23, 0.952, 5.135], [0.955, 7.583, 4.249]], "O": [[7.533, 8.442, 4.736], [9.219, 7.064, 6.602], [6.298, 6.899, 2.876], [3.224, 10.863, 4.002], [3.418, 9.95, 6.791], [7.607, 9.104, 2.211], [5.635, 0.503, 2.661], [9.67, 1.21, 0.069], [4.341, 8.359, 9.021], [2.991, 4.468, 0.938], [10.244, 3.652, 2.22], [3.45, 5.237, 4.592], [7.956, 2.309, 4.931], [5.833, 5.184, 0.809], [2.347, 9.092, 1.698], [3.148, 4.771, 7.261], [0.971, 2.401, 0.951], [9.101, 5.037, 8.821], [2.904, 10.675, 9.503], [0.773, 11.0, 0.217], [10.834, 3.14, 9.603], [9.639, 9.546, 8.156], [9.88, 7.655, 10.602], [2.223, 2.878, 3.024], [0.943, 9.496, 7.016], [9.48, 10.376, 5.593], [2.499, 8.087, 5.18], [10.38, 7.489, 4.524], [4.687, 2.51, 8.322], [1.173, 0.461, 5.943], [7.872, 6.875, 0.786], [3.781, 7.044, 0.96], [4.551, 3.011, 2.604], [7.128, 3.168, 9.41], [7.223, 4.1, 6.838], [0.409, 5.609, 9.099], [2.361, 7.299, 7.765], [6.481, 6.109, 8.731], [1.648, 2.76, 7.959], [5.248, 9.112, 3.407], [6.94, 8.951, 7.906], [2.785, 2.183, 10.361], [8.022, 0.431, 8.689], [0.677, 0.511, 2.848], [6.512, 1.517, 6.79], [0.859, 9.415, 3.942], [3.914, 4.917, 9.833], [10.324, 9.212, 1.586], [9.801, 1.618, 3.609], [5.539, 0.317, 9.664], [10.233, 1.441, 6.534], [7.501, 2.419, 2.148], [0.39, 3.176, 4.673], [7.829, 4.933, 2.533], [4.773, 7.04, 6.459], [5.467, 3.23, 5.054], [4.9, 2.03, 0.383], [10.83, 4.238, 7.038], [2.721, 2.513, 5.59], [3.106, 0.582, 1.408], [9.265, 4.726, 4.679], [4.699, 10.087, 0.564], [0.993, 6.113, 5.519], [1.107, 8.798, 9.497], [1.678, 6.847, 2.865], [1.259, 6.973, 0.394], [0.085, 0.475, 8.838], [7.932, 9.538, 10.574]], "Si": [[6.892, 5.947, 1.712], [6.771, 2.871, 5.94], [6.7, 8.378, 3.381], [2.361, 7.416, 1.553], [10.55, 4.417, 8.683]], "Ta": [[0.007, 1.492, 10.567], [0.877, 2.363, 6.308], [8.658, 3.4, 3.21], [2.16, 10.042, 5.286], [5.701, 7.589, 7.992], [0.305, 2.38, 2.879], [0.721, 10.156, 1.841], [4.012, 0.314, 10.759], [10.267, 5.775, 5.776], [4.35, 10.46, 2.447], [10.754, 10.761, 7.33], [8.667, 8.577, 0.726], [3.282, 3.514, 8.79], [3.014, 2.677, 1.157], [0.337, 7.232, 10.053], [3.727, 3.452, 4.344], [2.933, 6.328, 6.243], [6.556, 1.581, 8.686], [2.67, 9.146, 8.338]]}}, "structure_relaxed_by_dft": {"cubic_cell_side_angstrom": 11.163, "positions_angstrom": {"Al": [[4.224, 5.515, 0.254], [5.839, 2.028, 1.84], [7.438, 4.626, 8.504], [9.051, 8.472, 5.395], [8.066, 9.851, 8.797], [9.169, 0.943, 5.126], [0.928, 7.541, 4.241]], "O": [[7.469, 8.403, 4.712], [9.12, 7.05, 6.593], [6.248, 6.858, 2.837], [3.201, 10.848, 3.948], [3.434, 9.904, 6.714], [7.554, 9.049, 2.176], [5.637, 0.447, 2.571], [9.637, 1.152, 0.124], [4.303, 8.313, 9.004], [2.992, 4.481, 0.958], [10.178, 3.653, 2.213], [3.425, 5.247, 4.562], [7.903, 2.289, 4.922], [5.831, 5.145, 0.762], [2.399, 9.072, 1.74], [3.115, 4.749, 7.226], [0.966, 2.394, 0.959], [9.089, 5.048, 8.733], [2.945, 10.718, 9.356], [0.821, 10.949, 0.227], [10.759, 3.109, 9.598], [9.62, 9.435, 8.099], [9.919, 7.621, 10.571], [2.199, 2.899, 3.021], [0.955, 9.464, 6.96], [9.406, 10.331, 5.575], [2.467, 8.051, 5.151], [10.307, 7.456, 4.535], [4.732, 2.54, 8.353], [1.139, 0.475, 5.913], [7.888, 6.812, 0.778], [3.831, 7.029, 1.016], [4.534, 2.954, 2.598], [7.18, 3.145, 9.443], [7.175, 4.042, 6.866], [0.454, 5.557, 9.056], [2.299, 7.262, 7.768], [6.448, 6.076, 8.746], [1.647, 2.715, 7.971], [5.182, 9.05, 3.396], [6.905, 8.931, 7.842], [2.759, 2.191, 10.324], [8.075, 0.424, 8.609], [0.683, 0.525, 2.838], [6.465, 1.462, 6.772], [0.833, 9.37, 3.918], [3.844, 4.961, 9.787], [10.283, 9.188, 1.599], [9.755, 1.602, 3.604], [5.614, 0.303, 9.666], [10.171, 1.431, 6.522], [7.477, 2.395, 2.109], [0.355, 3.196, 4.665], [7.767, 4.908, 2.565], [4.74, 7.013, 6.45], [5.431, 3.225, 5.051], [4.885, 2.057, 0.345], [10.813, 4.165, 7.019], [2.687, 2.531, 5.582], [3.118, 0.602, 1.381], [9.196, 4.694, 4.701], [4.635, 10.014, 0.495], [0.956, 6.085, 5.52], [1.101, 8.869, 9.44], [1.622, 6.818, 2.826], [1.358, 7.009, 0.319], [0.057, 0.453, 8.824], [7.912, 9.474, 10.498]], "Si": [[6.873, 5.91, 1.688], [6.713, 2.831, 5.942], [6.642, 8.335, 3.351], [2.385, 7.394, 1.557], [10.532, 4.385, 8.666]], "Ta": [[0.011, 1.456, 10.552], [0.848, 2.394, 6.306], [8.594, 3.372, 3.214], [2.146, 10.038, 5.25], [5.677, 7.559, 7.979], [0.29, 2.392, 2.874], [0.735, 10.106, 1.867], [4.018, 0.345, 10.68], [10.184, 5.757, 5.796], [4.307, 10.383, 2.389], [10.697, 10.716, 7.299], [8.655, 8.532, 0.707], [3.272, 3.515, 8.759], [3.001, 2.681, 1.153], [0.406, 7.235, 9.943], [3.694, 3.451, 4.322], [2.904, 6.323, 6.21], [6.592, 1.578, 8.673], [2.661, 9.139, 8.279]]}}, "run_times": ["melt and quench on the learned potential PET-MAD-S 1.6 (with VASP's single points, to correct its pressure), 6 runs (99 to 102 atoms): 7,012 to 7,991 s each on 4 vCPUs (AMD EPYC).", "r²SCAN+rVV10 relaxation in VASP, 6 runs (99 to 102 atoms): 505 to 1,620 s each on 16 vCPUs (AMD EPYC, Intel Xeon).", "r²SCAN response to a field in VASP, 4 runs (99 to 102 atoms): 1,132 to 3,382 s each on 16 vCPUs (AMD EPYC, Intel Xeon).", "r²SCAN+rVV10 force constants in VASP, 4 runs (99 to 102 atoms): 621 to 1,437 s each on 16 vCPUs (AMD EPYC, Intel Xeon).", "r²SCAN+rVV10 elastic constants in VASP, with no result: 1,439 s on 16 vCPUs (AMD EPYC).", "HSE06 levels in VASP, 4 runs (99 to 102 atoms): 188 to 247 s each on 16 vCPUs (AMD EPYC, Intel Xeon).", "r²SCAN optical spectrum in VASP, 4 runs (99 to 102 atoms): 637 to 882 s each on 16 vCPUs (AMD EPYC, Intel Xeon).", "r²SCAN+rVV10 elastic constants in VASP, 5 runs (99 to 102 atoms): 823 to 2,898 s each on 16 vCPUs (AMD EPYC, Intel Xeon).", "r²SCAN response to a field in VASP (again, by damped steps, as the Born charges had missed their sum rule) (102 atoms): 1,519 s on 16 vCPUs (Intel Xeon)."]}